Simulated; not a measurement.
{"formula": "SbPF6", "space_group": "Pm", "property": "spontaneous polarisation and its reversal", "method": {"name": "r²SCAN+rVV10, with a search for a non-polar structure from which the Berry phase could be followed, at 0 K", "program": "The DFT code, with our own scripts for that search", "known_error": "The error of these figures isn't known, since our tests against measurement counted no such run."}, "notes": ["Of three far references that were found, DFT was given only the one that a learned potential, PET-OMat, chose after relaxing each itself. No value here is the potential's.", "References were sought only in the crystal's primitive cell. An antipolar order that needs a larger cell wasn't tried, and could lie far lower, even below the crystal.", "The search can miss a real ferroelectric, as in our tests it did NaNO₂, which reverses by turning its groups.", "The values leave out spin–orbit coupling.", "The remaining notes are on the crystal's structure and ground state.", "The gap of a halide in r²SCAN+rVV10 is typically 25 to 35% too narrow, by our tests."], "caution": "Some of these results are doubtful; see the notes after them.", "values": {"spontaneous_polarisation_μC_per_cm2": null, "switching_barrier_upper_bound_meV_per_atom": null, "polar_well_depth_upper_bound_meV_per_atom": null, "ideal_switching_field_upper_bound_MV_per_cm": null}, "structure": {"cell": {"a": 4.428, "b": 7.92, "c": 4.208, "beta": 118.69}, "sites": [["Sb", "1a", 0, 0, 0], ["P", "1b", 0.4557, 0.5, 0.4587], ["F", "1a", 0.8952, 0, 0.4393], ["F", "1b", 0.794, 0.5, 0.4208], ["F", "2c", 0.2662, 0.3523, 0.1765], ["F", "2c", 0.6457, 0.1684, 0.8151]], "relaxed_in": "r²SCAN+rVV10", "starting_structure": "a calculated one from the Open Quantum Materials Database"}, "ground_state": {"method": "r²SCAN+rVV10", "program": "dft", "energy_above_hull_meV_per_atom": 54, "magnetic_order": "none"}, "notes_on_the_results": {"notes": ["This run failed a check, so its figures are only in these notes, as calculated, and aren't given as values. The non-polar structure that was found is so distant that, without a firm path to it, it says little of the polar well.", "No polarisation or barrier is given. The reference is a non-polar structure halfway to the reversed crystal, but it has no gap, or one under 0.15 eV, in r²SCAN+rVV10 (whose gaps are usually too narrow). Each atom is taken straight to a nearby place of its kind in the reversed copy, so routes on which a group turns far, and most on which layers slide, aren't tried.", "Relaxed with its symmetry held, the reference has space group P2/m, and came out 487 meV per atom above the crystal.", "With its own axes and origin, it has a = 4.083 Å, b = 6.25 Å, c = 4.52 Å and beta = 111.21°, with Sb at 1a (0, 0, 0), P at 1h (0.5, 0.5, 0.5), F at 1c (0, 0, 0.5), F at 1f (0, 0.5, 0.5) and F at 4o (0.3506, 0.2744, 0.1978).", "The reference lies so high that it says little of how firmly the crystal is polar, and no depth is given for the polar well.", "The search found only far references, which take a large shear, or a shift of over 1.2 Å for some atom or 0.56 Å as a root mean square. A real crystal may well not switch by so long a route.", "The remaining notes are on the crystal's structure and ground state.", "The crystal's relaxation moved far from the starting structure."]}, "run_times": {"this_property": ["The learned potential PET-OMat, screening of polarisation-switching paths (8 atoms, 3 paths): 22 s on 4 vCPUs (AMD EPYC).", "r²SCAN+rVV10 relaxation (8 atoms, 81 k-points, 10 steps): 22 s on 4 vCPUs (Intel Xeon).", "r²SCAN+rVV10 relaxation (8 atoms, 168 k-points, 6 steps): 8 s on 16 vCPUs (Intel Xeon).", "r²SCAN+rVV10 single point (8 atoms, 360 k-points): 19 s on 4 vCPUs (Intel Xeon).", "r²SCAN+rVV10 single point with band energies, 2 runs (8 atoms, 210 k-points): 16 s (bands at 349 k-points) and 16 s (bands at 1,999 k-points) on 16 vCPUs (Intel Xeon).", "r²SCAN+rVV10 single point with band energies, 3 runs (8 atoms, 210 k-points): from 15 s (bands at 22 k-points) to 15 s (bands at 30 k-points) on 4 vCPUs (Intel Xeon), summing to 45 s.", "Together these used 18 vCPU-minutes."]}}